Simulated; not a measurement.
{"formula": "C6H12MgO14P2", "space_group": "P-1", "property": "orbital make-up of the electronic states", "method": {"name": "r²SCAN+rVV10, with Löwdin's projections of the states", "program": "our DFT code", "known_error": "In our tests on 61 crystals, our DFT code and VASP agreed within 0.05 eV on a centre and 1 point on a share nine times in ten, but another choice of orbitals often changes a share by 10 to 60% of itself, and typically moves a centre by 0.1 eV, or by 0.3 for an early metal's d and 0.7 for a metal's p."}, "notes": ["Our DFT code projects the states on free atoms' orbitals, made orthogonal by Löwdin's method, and our own script averages over energy, so counts and shares are approximate.", "A shell's centre is the mean energy of the middle 80% of its filled states, over all its element's atoms, and its marks are the means around their 10% and 90% points. Its count includes its share of the bonds, so a formally empty shell has one too.", "Energies are from the valence-band top, and states are counted down to −12 eV. A shell may have gaps between its marks, so its centre is a mean and needn't be a level. Weight in a distant band can pull a mark far out, and the centre too.", "The shares of the highest filled and the lowest empty state are means over any states that are degenerate with them. Those within 0.3 eV can differ, since a flatter band nearby can outweigh that state.", "The rest of the states lies in shells that aren't named, such as most elements' outer s, or in no orbital, as between the atoms. Most metals' empty p shells aren't projected on, so their neighbours' counts and shares take in part of that weight.", "The remaining notes are on the crystal's structure and ground state.", "The gap in r²SCAN+rVV10 is typically 20 to 30% too narrow, by our tests."], "caution": "Some of these results are doubtful; see the notes after them.", "structure": {"cell": {"a": 5.046, "b": 5.302, "c": 11.8, "alpha": 87.04, "beta": 88.69, "gamma": 86.47}, "sites": [["Mg", "1a", 0, 0, 0], ["H", "2i", 0.0604, 0.9954, 0.4005], ["H", "2i", 0.2127, 0.1545, 0.7996], ["H", "2i", 0.3022, 0.0626, 0.2839], ["H", "2i", 0.3783, 0.7563, 0.8361], ["H", "2i", 0.4515, 0.3053, 0.5551], ["H", "2i", 0.4408, 0.1263, 0.8883], ["C", "2i", -0.0195, 0.6417, 0.6744], ["C", "2i", 0.1358, 0.1261, 0.3364], ["C", "2i", 0.209, 0.5689, 0.5989], ["P", "2i", 0.2663, 0.4928, 0.1354], ["O", "2i", 0.0879, 0.5482, 0.2494], ["O", "2i", 0.1576, 0.2845, 0.0755], ["O", "2i", 0.2747, 0.7527, 0.0784], ["O", "2i", 0.2794, 0.0471, 0.8632], ["O", "2i", 0.2979, 0.3313, 0.6106], ["O", "2i", 0.3009, 0.7243, 0.5302], ["O", "2i", 0.4486, 0.5823, 0.8188]], "relaxed_in": "r²SCAN+rVV10", "starting_structure": "a measured one from the Crystallography Open Database"}, "values": {"filled_shells": {"H 1s": {"electrons_per_atom": 0.5, "centre_eV": -6.72, "lower_mark_eV": -10.2, "upper_mark_eV": -3.5}, "C 2p": {"electrons_per_atom": 2.5, "centre_eV": -4.76, "lower_mark_eV": -9.6, "upper_mark_eV": -0.2}, "P 3p": {"electrons_per_atom": 1.1, "centre_eV": -5.75, "lower_mark_eV": -9.2, "upper_mark_eV": -2.5}, "O 2p": {"electrons_per_atom": 4.9, "centre_eV": -3.8, "lower_mark_eV": -8.2, "upper_mark_eV": -1.1}}, "shares_within_0.3_eV_of_the_valence_band_top_percent": {"C 2p": 61, "O 2p": 37, "the rest": 1}, "shares_within_0.3_eV_of_the_conduction_band_bottom_percent": {"C 2p": 68, "O 2p": 25, "H 1s": 1, "the rest": 6}, "shares_of_the_highest_filled_state_percent": {"C 2p": 61, "O 2p": 37, "the rest": 2}, "shares_of_the_lowest_empty_state_percent": {"C 2p": 68, "O 2p": 24, "the rest": 7}}, "ground_state": {"method": "r²SCAN+rVV10", "program": "our DFT code", "energy_above_hull_meV_per_atom": 132, "magnetic_order": "none"}, "notes_on_the_results": {"notes": ["What a shell has below the lowest energy that is counted, as in the 2s bands of N, O and F, is left out, so its count can be short. That limit may run through a band here, so the marks and centres of H 1s may depend on it.", "The remaining notes are on the crystal's structure and ground state.", "Its volume ends 6% smaller than in the measured structure from which it began. The calculation leaves out thermal and zero-point expansion."]}, "run_times": {"this_property": ["Our DFT code, r²SCAN+rVV10 single point with density of states (35 atoms, 75 k-points, 605-point k-mesh for the density of states): 61 s on 16 vCPUs (AMD EPYC)."]}}